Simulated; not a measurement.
{"formula": "MgPd5Si", "space_group": "P4/mmm", "property": "optical response and colour of a metal", "method": {"name": "r²SCAN", "program": "dft", "known_error": "In our tests on 21 metals, its reflectance near 633 nm missed the measured one by 4 percentage points in the median, but by 19 to 28 in copper, TiN and AuAl₂, and in an earlier test by 38 in VN."}, "notes": ["The spectrum is that of independent particles, without local fields or spin–orbit coupling. The free electrons' damping isn't calculated, but taken as 0.1 eV. The transitions between bands are smeared by 0.1 eV, and their lifetimes, which would smooth peaks and dips, are left out.", "A reflectance is a flat surface's at normal incidence, and the colour is that of its mirror reflection in daylight. They and ε are means over polarisations. The film is free-standing and has that mean ε, and the sunlight is AM1.5G. The sphere is far smaller than the wavelength, and a value for a range is a mean over photon energy.", "The lowest plasmon is taken as the first energy at which ε₁ rises through zero with an ε₂ under 2, or under 5 if that zero is sharp."], "structure": {"cell": {"a": 3.953, "c": 6.835}, "sites": [["Mg", "1a", 0, 0, 0], ["Pd", "1c", 0.5, 0.5, 0], ["Pd", "4i", 0, 0.5, 0.2933], ["Si", "1d", 0.5, 0.5, 0.5]], "relaxed_in": "r²SCAN", "starting_structure": "a calculated one, made by putting other elements into a structure from the Materials Project or the Crystallography Open Database and relaxing it with the learned potential PET-OMat"}, "values": {"unscreened_plasma_energy_of_free_electrons_eV": 5.22, "least_unscreened_plasma_energy_over_polarisations_eV": 4.88, "polarisation_of_plasmon_and_onset": "along c", "lowest_plasmon_eV": null, "interband_onset_eV": null, "reflectance_percent": {"450 nm": 58, "550 nm": 56, "633 nm": 58, "650 nm": 58}, "permittivity_at_633_nm": {"ε1": -4.1, "ε2": 22}, "interband_ε2": {"0.5 eV": 57, "0.75 eV": 32, "1 eV": 21, "1.25 eV": 19, "1.5 eV": 19, "2 eV": 21, "3 eV": 12, "5 eV": 4.7}, "plasmonic_quality_−ε1/ε2_at_633_nm": 0.19, "colour_CIELAB": {"L*": 80, "a*": 2, "b*": -1, "C*": 2}, "sunlight_absorbed_by_an_opaque_piece_percent": 39, "daylight_through_a_10_nm_film_percent": 23, "width_of_hyperbolic_range_eV": 0.0, "absorption_of_a_small_sphere_in_water_um2_per_um3": {"400 to 700 nm": 16, "700 to 1350 nm": 5.7}, "mean_interband_ε2_from_800_to_2500_nm": 27}, "ground_state": {"method": "r²SCAN", "program": "dft", "energy_above_hull_meV_per_atom": 0, "magnetic_order": "none"}, "notes_on_the_results": {"notes": ["The free electrons' plasma energy is 5.22 eV (4.9 across c and 5.8 along c). The plasmon is given for light polarised along c, where the crystal conducts best. That polarisation's ε₁ first rises through zero at 5.62 eV, but with an ε₂ of 3.3 that is too damped to count as a plasmon. With such a loss a zero counts only if its width is under a fifth of its energy, and this one's width is 1.69 eV. That polarisation has no plasmon up to 24 eV.", "Up to 8 eV, the mean ε₂ of the transitions between bands has local peaks of 57 at 0.5 eV and 25 at 1.8 eV. For light polarised along c, the ε₂ of the transitions between bands is already over 1 at 0.3 eV, the lowest energy that is looked at, so no onset is given.", "At 633 nm, depending on the polarisation, it reflects 61% across c and 52% along c, a contrast of 10 points by the unrounded values.", "The absorption of a small sphere of it in water has no strong, clear peak between 0.5 and 5 eV, but rises to 95 μm² per μm³ by 5 eV. The sphere's plasmon needs ε₁ near −3.5 and a small ε₂.", "From 6.88 eV to 7.63 eV, ε₁ is negative for one polarisation and positive for another, and that is the widest of several such stretches. But to count as hyperbolic it has to be larger in size than ε₂ in both, and no such range is 0.05 eV wide. Within that stretch it comes nearest at 7.44 eV, where ε is −0.13 + 3.2i across c and 0.31 + 3.6i along c."]}, "run_times": {"this_property": ["r²SCAN single point with independent-particle optics (7 atoms, 576 k-points, 58 empty bands): 13 min on 4 vCPUs (AMD EPYC)."]}}